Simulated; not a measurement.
{"formula": "C16H11FO4", "space_group": "P-1", "property": "Bader charges", "method": {"name": "r²SCAN+rVV10, with Bader's analysis of the density", "program": "our DFT code", "known_error": "In our tests on over 100 crystals, our DFT code's and VASP's mean charges of an element differed by 0.01 e in the median, and by about 0.3 e at most, in perchlorates, where our DFT code's match a calculation with all the electrons."}, "notes": ["Sites are numbered by element in the order of the structure's list, and are given only where an element's atoms differ by 0.05 e or more.", "A Bader charge is not an oxidation state: in a salt it's usually smaller, and in an alloy it also counts how the atoms share the space.", "Our own script averages the atoms' charges, and gives any maximum of the density on a bond between two like atoms of a non-metal or metalloid to those atoms.", "The remaining notes are on the crystal's structure and ground state.", "In a crystal of molecules, the gap in r²SCAN+rVV10 was typically 35 to 45% narrower than by G₀W₀ in our tests."], "values": {"mean_charges_e": {"C": 0.25, "H": 0.13, "O": -1.18, "F": -0.7}, "charges_of_unlike_sites_e": {"C1": 0.45, "C2": 0.01, "C3": 0.01, "C4": -0.02, "C5": -0.02, "C6": 0.0, "C7": 0.01, "C8": -0.01, "C9": 1.61, "C10": 0.05, "C11": -0.03, "C12": 0.93, "C13": 0.01, "C14": 0.48, "C15": 0.49, "C16": -0.02, "H1": 0.08, "H2": 0.08, "H3": 0.1, "H4": 0.07, "H5": 0.09, "H6": 0.06, "H7": 0.08, "H8": 0.08, "H9": 0.66, "H10": 0.12, "H11": 0.05, "O1": -1.12, "O2": -1.23, "O3": -1.26, "O4": -1.12}, "mean_basin_volumes_Å3": {"C": 9.8, "H": 5.8, "O": 15.3, "F": 15.8}}, "structure": {"cell": {"a": 5.65, "b": 7.992, "c": 13.597, "alpha": 98.53, "beta": 91.01, "gamma": 90.01}, "sites": [["C", "2i", 0.0228, 0.2989, 0.4012], ["C", "2i", 0.029, 0.5183, 0.7546], ["C", "2i", 0.0457, 0.4112, 0.8345], ["C", "2i", 0.103, 0.7192, 0.1575], ["C", "2i", 0.1751, 0.3864, 0.2551], ["C", "2i", 0.1836, 0.6107, 0.6067], ["C", "2i", 0.2019, 0.2932, 0.333], ["C", "2i", 0.2095, 0.5209, 0.6861], ["C", "2i", 0.2347, 0.4523, 0.91], ["C", "2i", 0.2829, 0.7935, 0.2273], ["C", "2i", 0.2936, 0.7807, 0.3303], ["C", "2i", 0.3029, 0.9665, 0.8949], ["C", "2i", 0.3365, 0.06, 0.6456], ["C", "2i", 0.3524, 0.0409, 0.7443], ["C", "2i", 0.4603, 0.8919, 0.1947], ["C", "2i", 0.4762, 0.8524, 0.391], ["H", "2i", 0.0864, 0.7764, 0.0901], ["H", "2i", 0.1539, 0.7145, 0.3619], ["H", "2i", 0.189, 0.0104, 0.5985], ["H", "2i", 0.1817, 1.0291, 0.9503], ["H", "2i", 0.3164, 0.3873, 0.2023], ["H", "2i", 0.3191, 0.6095, 0.5511], ["H", "2i", 0.3577, 0.2169, 0.3409], ["H", "2i", 0.3685, 0.4476, 0.6929], ["H", "2i", 0.3826, 0.3967, 0.027], ["H", "2i", 0.3479, 0.8389, 0.9079], ["H", "2i", 0.4785, 0.8396, 0.4692], ["O", "2i", 0.1995, 0.9599, 0.7976], ["O", "2i", 0.2377, 0.3633, 0.9844], ["O", "2i", 0.3846, 0.563, 0.9035], ["O", "2i", 0.4844, 0.9327, 0.102], ["F", "2i", 0.0497, 0.2111, 0.4785]], "relaxed_in": "r²SCAN+rVV10", "starting_structure": "a measured one from the Crystallography Open Database"}, "ground_state": {"method": "r²SCAN+rVV10", "program": "our DFT code", "energy_above_hull_meV_per_atom": 268, "magnetic_order": "none"}, "notes_on_the_results": {"notes": ["The basins leave out 2% of the cell, where the density is under 0.001 electrons per bohr³.", "The remaining notes are on the crystal's structure and ground state.", "Its volume ends 7% smaller than in the measured structure from which it began. The calculation leaves out thermal and zero-point expansion."]}, "run_times": {"this_property": ["Our DFT code, r²SCAN+rVV10 single point with Bader charges (64 atoms, 80 k-points): 60 s on 16 vCPUs (Intel Xeon)."]}}